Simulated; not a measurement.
{"formula": "Fe2B", "space_group": "I4/mcm", "property": "dilute substitutional solute", "of": {"solute": "Si"}, "method": {"name": "r²SCAN supercell, relaxed in a fixed cell and corrected for its strain", "program": "dft", "known_error": "In pure non-magnetic metals, plain r²SCAN missed 22 measured heats of solution by 0.13 eV on average and up to 0.5, 32 changes of volume by 0.6 Å³ and up to 3.8, with transition metals' the worst, and 18 bindings with a vacancy by 0.07 eV and up to 0.2, and all three heats at saturation were 0.3 to 0.7 eV too high; no compound was checked; no magnet was checked in this functional."}, "notes": ["One atom of Si took the place of one of B or Fe in a ferromagnetic supercell of 96 atoms that repeats every 10.2 Å, and the atoms were relaxed in the fixed cell. Each of two unlike sites was calculated.", "No site between the atoms was calculated. Each relaxation kept its starting symmetry, so a lower form with less would have been missed. Zero-point motion and the entropy of vibrations are left out.", "The remaining notes are on the crystal's structure and ground state.", "r²SCAN can give a metal moments that are too large, or that the real one lacks, and can choose the wrong order."], "caution": "Some of these results are doubtful; see the notes after them.", "values": {"replaces": "B", "heat_of_solution_from_its_element_eV": 0.07, "chemical_potential_of_the_replaced_atom_for_that_heat_from_its_element_eV": -0.73, "heat_of_solution_at_saturation_eV": 0.9, "change_of_volume_Å3_per_solute_atom": 7.3}, "structure": {"cell": {"a": 5.09, "c": 4.238}, "sites": [["Fe", "8h", 0.1675, 0.6675, 0], ["B", "4a", 0, 0, 0.25]], "relaxed_in": "r²SCAN", "starting_structure": "a measured one from the Crystallography Open Database"}, "ground_state": {"method": "r²SCAN", "program": "dft", "energy_above_hull_meV_per_atom": 0, "magnetic_order": "ferromagnetic"}, "notes_on_the_results": {"notes": ["Its heat of solution on B is 0.07 eV, counted from Si (space group Fd-3m). That is for the growth of the host that favours the solute most, with a chemical potential, counted from the element at 0 K, of −0.73 eV for B, in equilibrium with elemental Fe. It would be 0.46 eV on Fe, in the growth that favours each. At saturation the heat on B is 0.90 eV, with chemical potentials, counted from the elements at 0 K, of −0.76 eV for Si and −0.66 eV for B, in equilibrium with solid Fe₆Si₂B (structure by analogy). The higher that is, the less dissolves.", "Relaxing moves the nearest atoms: 2 B by 0.07 Å outwards on average; 8 Fe by 0.10 Å outwards on average. By the cell's stress and the host's bulk modulus, each atom of Si would swell the crystal by 7.3 Å³, or 80% of a mean atom's volume. For the fixed cell's strain, 0.03 eV has been taken off its energy there. For so large a misfit, larger cells changed the heats by up to 0.2 eV in our tests. The Si has next to no moment. It changes the crystal's net moment by −0.96 μB.", "The remaining notes are on the crystal's structure and ground state.", "Learned potentials relaxed some other structures of this formula and put them higher, and DFT didn't calculate them, so one may still be lower."]}, "run_times": {"this_property": ["Choice of a supercell: 2 s on 16 vCPUs (Intel Xeon).", "r²SCAN single point, 5 runs (spin-polarised): from 48 s (6 atoms, 3,200 k-points) to 11 min (96 atoms, 200 k-points) on 16 vCPUs, summing to 21 min.", "r²SCAN relaxation in a fixed cell, 4 runs (96 atoms, 16 k-points, spin-polarised): from 1.7 min to 2.6 min (both of those: 5 steps) on 16 vCPUs, summing to 7.8 min.", "Together these used 7.7 vCPU-hours.", "Its runs, timed or not, include those on the perfect crystal, but not any shared ones behind its elements' energies and its competing phases."]}}